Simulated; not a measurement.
{"formula": "Gd3NbO7", "space_group": "P-1", "property": "band gap and magnetic moments under pressure", "method": {"name": "r²SCAN, from cells of slightly less and more volume with the shape and atoms relaxed, at 0 K", "program": "dft", "known_error": "In our tests of r²SCAN on nine mostly stiff crystals without moments, the gap's dE/d ln V was on average 1.0 eV from the measured one and its dE/dP 7 meV per GPa, though a soft crystal's error per GPa can be many times that, and those tests say nothing of a magnet's slopes."}, "notes": ["The remaining notes are on the crystal's structure and ground state.", "In a wide-gap oxide of Ti, V, Nb, Ta, Mo or W, the gap in r²SCAN is typically 0 to 15% below the measured edge of absorption, by our tests.", "r²SCAN can choose the wrong magnetic order, or give one to a crystal that really has none."], "caution": "The crystal's structure or ground state is in some doubt; see the notes after the results.", "values": {"gap_slope_with_pressure_meV_per_GPa": -13.0, "gap_slope_with_log_volume_eV": 2.04, "least_direct_gap_slope_with_log_volume_eV": 1.87, "log_moment_slope_with_log_volume": 0.03, "hydrostatic_bulk_modulus_GPa": 158}, "structure": {"cell": {"a": 6.41, "b": 6.522, "c": 7.625, "alpha": 73.17, "beta": 89.82, "gamma": 82.61}, "sites": [["Gd", "2i", 0.2613, 0.4645, 0.383], ["Gd", "2i", 0.2609, 0.4597, 0.8898], ["Gd", "2i", 0.4537, 0.9931, 0.7502], ["Nb", "1a", 0, 0, 0], ["Nb", "1b", 0, 0, 0.5], ["O", "2i", 0.0767, 0.6727, 0.1015], ["O", "2i", 0.0788, 0.6796, 0.5567], ["O", "2i", 0.0811, 0.9644, 0.7598], ["O", "2i", 0.2879, 0.0689, 0.0158], ["O", "2i", 0.2889, 0.0699, 0.4504], ["O", "2i", 0.4421, 0.3496, 0.6645], ["O", "2i", 0.4575, 0.3623, 0.1587]], "relaxed_in": "r²SCAN", "starting_structure": "a calculated one from the Alexandria database"}, "ground_state": {"method": "r²SCAN", "program": "dft", "energy_above_hull_meV_per_atom": 0, "band_gap_eV": 3.16, "magnetic_order": "ferrimagnetic", "kind_of_order_is_decided_in_this_method": false}, "notes_on_the_results": {"notes": ["With 2% less and more volume (steps of 0.02 in ln V), and the shape and atoms relaxed, in the same magnetic order, the pressure changes by +3.29 and −3.01 GPa, which is a bulk modulus of 158 GPa. Each 1% of volume changes a by 0.27%, b by 0.39% and c by 0.28%, and the angles too.", "The r²SCAN gap changes by −37 meV when squeezed and by +45 meV when stretched, so dE/d ln V is 2.04 eV and dE/dP is −13.0 meV per GPa.", "The least direct gap changes by −33 meV when squeezed and by +41 meV when stretched, so its dE/d ln V is 1.87 eV and its dE/dP is −11.9 meV per GPa.", "The integral of the spin density's size, which is 1.92 μB per atom, changes by −0.05% when squeezed and by +0.05% when stretched, so d ln m/d ln V is 0.03.", "The remaining notes are on the crystal's structure and ground state.", "The magnetic order is undecided, since the lowest states are too close to rank with confidence. Its opposed Gd moments are equal, as in an antiferromagnet, and it counts as ferrimagnetic only because no symmetry relates their sites.", "The gap depends on the order: in r²SCAN and on the same k-points, another state, with a net moment of 7.0 μB per formula unit, has a gap that is 0.06 eV narrower."]}, "run_times": {"this_property": ["r²SCAN relaxation in a fixed cell, 9 runs (22 atoms, 144 k-points, spin-polarised): from 2.7 min (4 steps) to 7.7 min (7 steps) on 16 vCPUs (AMD EPYC), summing to 40 min.", "r²SCAN single point with band energies, 3 runs (22 atoms, 144 k-points, spin-polarised): from 91 s (bands at 83 k-points) to 2.5 min (bands at 84 k-points) on 16 vCPUs (AMD EPYC), summing to 6.1 min.", "Together these used 12 vCPU-hours."]}}